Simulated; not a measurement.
{"formula": "RuPSe", "space_group": "P2_1/c", "property": "point defect", "of": {"defect": "N on Se's site"}, "method": {"name": "HSE06 supercell at one k-point, with the atoms held where r²SCAN left them after a search in PBEsol, and corrected for its size", "program": "VASP 6.6.1, with our DFT code for the band gap and the permittivities, and pydefect 0.10.1 for the correction"}, "notes": ["Charges from +3 to −1 were calculated, in a supercell of 72 atoms whose images lie 11.2 Å apart. There, at one mean-value k-point, away from Γ, VASP relaxed 15 defect structures with PBEsol, and then, with r²SCAN, the best at each charge that the defect held. A relaxation stops, often at its first step in the second functional, once it is predicted to gain under 4 meV more in the first or 8 meV in the second, and that gain is counted. One that runs out of steps may have up to 50 meV left. The size correction (after Kumagai and Oba) uses a static permittivity of 26 to 27 by axis.", "Only the nearest neighbours are listed, so longer bonds may be left out."], "caution": "Some of these results are doubtful; see the notes after them.", "values": {"host_band_gap_eV": 0.82, "stable_charges": null, "transition_levels": [{"charges": "+1/0", "above_valence_band_eV": 0.14, "below_conduction_band_eV": 0.67}, {"charges": "0/-1", "above_valence_band_eV": null, "below_conduction_band_eV": null}]}, "structure": {"cell": {"a": 5.937, "b": 5.948, "c": 6.016, "beta": 112.01}, "sites": [["Ru", "4e", 0.2355, 0.0098, 0.2102], ["P", "4e", 0.3553, 0.1282, 0.6203], ["Se", "4e", 0.1657, 0.6234, 0.308]], "relaxed_in": "r²SCAN", "starting_structure": "a calculated one from the Materials Project"}, "ground_state": {"method": "r²SCAN", "program": "our DFT code", "energy_above_hull_meV_per_atom": 157, "magnetic_order": "none"}, "notes_on_the_results": {"notes": ["VASP then ran HSE06 on five of the defect's structures and on the perfect cell, with the atoms held. Those are the states that were stable in r²SCAN or might become so, and the hybrid hasn't tested any other charge. The valence-band top is the perfect cell's highest level, moved by r²SCAN's step from its k-point to the true top, and the gap of 0.8 eV is HSE06's by our DFT code.", "The study in r²SCAN has these doubts. At a charge of −1 the search missed a lower structure, that of the next charge, so its energy and levels aren't settled. The charge 0 misses being stable by 0.24 eV. But its hole is taken to move with the valence-band top from r²SCAN to HSE06, which adds 0.39 eV, while those at +1 aren't, in much the same structure. So it may be stable, and its energy and levels aren't settled. That charge may be the lowest in mid-gap, so the energy there isn't settled. Whether a charge more positive than 0 is stable isn't known, since that turns on an energy that this method can't give. The hybrid ran only on its structures, so a level beside a charge of −1 isn't settled here either.", "As the Fermi level rises through the gap, the defect's charge seems to go from +1 to 0, then −1. (+1/0) lies 0.14 eV above the valence-band top and 0.67 eV below the conduction-band bottom. (0/−1) isn't settled, and came out 0.61 eV above the valence-band top and 0.21 eV below the conduction-band bottom.", "Counting from the valence-band top, the study from r²SCAN's energies, in the same gap, has (+1/−1) at 0.45 eV. Not all of that study's levels are settled.", "At a charge of −1, it has 1 P at 1.80 Å and 3 Ru at 2.23 to 2.48 Å, where Se had 1 P at 2.40 Å and 3 Ru at 2.44 Å. At a charge of 0, with one unpaired electron and 51% of the atoms' spin on one Ru, it has 1 P at 1.72 Å and 3 Ru at 2.21 to 2.58 Å, where Se had 1 P at 2.40 Å and 3 Ru at 2.44 Å. At a charge of +1, it has 1 P at 1.72 Å and 3 Ru at 2.22 to 2.57 Å, where Se had 1 P at 2.40 Å and 3 Ru at 2.44 Å.", "The remaining notes are on the crystal's structure and ground state.", "The crystal lies 157 meV per atom above another structure of this formula, one from our own calculations in space group P2_1/c too but with its atoms arranged differently.", "In r²SCAN, a gap as narrow as this crystal's is often half the real one, or less."], "on_the_method": {"known_error": "Only two deep acceptors' levels were checked, which were 0.06 and 0.13 eV deeper than measured."}}, "run_times": {"this_property": ["Our DFT code, r²SCAN single point (12 atoms, 48 k-points): 6 s on 4 vCPUs (Intel Xeon 6975P-C).", "Our DFT code, HSE06 single point with band energies (12 atoms, 80 k-points, bands at 3 k-points): 2.1 min on 16 vCPUs (AMD EPYC).", "Our DFT code, HSE06 single point (12 atoms, 80 k-points): 64 s on 16 vCPUs (AMD EPYC).", "Our DFT code, r²SCAN single point with band energies (12 atoms, 96 k-points, bands at 4 k-points): 13 s on 4 vCPUs (AMD EPYC).", "Our DFT code, r²SCAN DFPT Γ-point phonons, permittivity and Born charges with their ground state (12 atoms, 120 k-points, further k-points of its own for the field's response): 1.9 min on 16 vCPUs (AMD EPYC).", "pydefect, finite-size charge corrections, 20 runs: 2 to 3 s each on 4 vCPUs, summing to 48 s.", "Its runs, timed or not, include those on the perfect crystal, and the semilocal search for the defect's structures."]}}